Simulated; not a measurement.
{"formula": "BaAu2S2", "space_group": "I4_1/amd", "property": "surface energy and band edges", "of": {"face": "(0 0 1)", "termination": "half a plane of BaS2, with 2 Au at 1.64 Å beneath it as cut"}, "method": {"name": "r²SCAN+rVV10 on a slab, with HSE06 for the band edges that are marked so", "program": "dft", "known_error": "In our tests on ten faces, ionisation energies were on average 0.4 eV off in HSE06 and 0.8 in r²SCAN, and up to 1.1 and 1.7 too low (MgO), and seven faces' affinities 0.3 and 0.4 eV off on average, and up to 0.9 and 1.2; the surface energy is untested."}, "notes": ["The band edges are the crystal's own, and leave out the face's states in the gap.", "The cut leaves half of one plane on each side, and a face that ends in a whole plane can have very different values.", "The cut breaks 12.2 Ba–S (3.14 to 3.21 Å) bonds per nm², for the two new faces together.", "The slab is bare and stoichiometric. A learned potential (PET-OMat) chose its cut and starting positions, from which r²SCAN+rVV10 relaxed it, with its middle held. A reconstruction may have been missed.", "The values leave out spin–orbit coupling.", "The remaining notes are on the crystal's structure and ground state.", "The gap in r²SCAN+rVV10 is typically 20 to 30% too narrow, by our tests."], "values": {"surface_energy_J_per_m2": 0.71, "ionisation_energy_eV": 4.79, "electron_affinity_eV": 2.99, "ionisation_energy_hse06_eV": 5.23, "electron_affinity_hse06_eV": 2.77, "gap_at_face_eV": 1.55, "filled_surface_states_above_valence_top_eV": 0.25, "tensile_surface_stress_averaged_over_directions_N_per_m": 0.3, "outer_atoms_move_out_from_slab_middle_A": {"Ba": -0.17, "S": -0.03}}, "structure": {"origin_choice": 2, "cell": {"a": 6.411, "c": 12.801}, "sites": [["Ba", "4a", 0, 0.75, 0.125], ["Au", "8d", 0, 0, 0.5], ["S", "8e", 0, 0.25, 0.1201]], "relaxed_in": "r²SCAN+rVV10", "starting_structure": "a measured one from the Crystallography Open Database", "slab": {"atoms": 60, "thickness_A": 19.2, "surface_cell": {"a": 9.07, "b": 9.07, "gamma": 90.0}}}, "ground_state": {"method": "r²SCAN+rVV10", "program": "dft", "energy_above_hull_meV_per_atom": 0, "magnetic_order": "none"}, "notes_on_the_results": {"notes": ["Another cut of this face gives 0.65 J/m²."]}, "run_times": {"this_property": ["The learned potential PET-OMat, first guess at the structure, which DFT may not use (10 atoms): 7 s on 4 vCPUs (Intel Xeon).", "The learned potential PET-OMat, screening and relaxations of candidate slabs, 3 runs (at most 128 atoms): from 82 s (1 face) to 8.1 min (12 faces) on 16 vCPUs, summing to 11 min.", "r²SCAN+rVV10 relaxation in a fixed cell, 8 runs (cell with vacuum): from 24 s (20 atoms, 9 k-points, 6 steps) to 4.0 min (100 atoms, 4 k-points, 8 steps) on 16 vCPUs (AMD EPYC), summing to 10 min.", "r²SCAN+rVV10 single point (60 atoms, 4 k-points, cell with vacuum): 4 s on one H100 GPU.", "r²SCAN+rVV10 single point, 7 runs: from 16 s (10 atoms, 80 k-points) to 47 s (40 atoms, 4 k-points, cell with vacuum) on 4 vCPUs, summing to 3.4 min.", "r²SCAN+rVV10 single point, 12 runs: from 21 s (20 atoms, 25 k-points, cell with vacuum) to 1.7 min (40 atoms, 81 k-points, cell with vacuum) on 16 vCPUs, summing to 9.6 min.", "r²SCAN+rVV10 single point with band energies, 4 runs (cell with vacuum): from 62 s (30 atoms, 25 k-points, bands at 16 k-points) to 4.4 min (100 atoms, 4 k-points, bands at 14 k-points) on 16 vCPUs (AMD EPYC), summing to 9.2 min.", "r²SCAN+rVV10 single point with band energies (10 atoms, 32 k-points, bands at 1 k-point): 11 s on 4 vCPUs (AMD EPYC).", "HSE06 single point with band energies (10 atoms, 32 k-points, bands at 1 k-point): 17 s on 16 vCPUs (Intel Xeon).", "HSE06 single point, 2 runs (60 atoms, cell with vacuum): 58 min (2 k-points) and 4.8 h (4 k-points) on 32 vCPUs.", "HSE06 single point, 2 runs (cell with vacuum): 4.0 min (20 atoms, 9 k-points) and 18 min (40 atoms, 4 k-points) on 16 vCPUs (AMD EPYC).", "Together these used 200 vCPU-hours and 4 s of an H100.", "These runs were for 5 cuts of its faces together."]}}